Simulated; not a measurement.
{"formula": "ThMgSi2", "space_group": "I4_1/amd", "property": "relaxed structure and formation energy", "method": {"name": "r²SCAN", "program": "our DFT code", "known_error": "On alloys and other crystals with few anions or none in our tests, it missed measured formation enthalpies by 0.05 eV per atom and volumes by 1.5% on average. Its competing phases and elements may have used any of our builds. Put on one zero, their energies agreed within 0.13 meV per atom in nine of ten, but about one magnetic run in fifty ended in another state."}, "notes": ["A learned potential took the relaxation's first steps, and DFT finished it. No distortion of lower symmetry was looked for, except any that an order of spins or orbitals brings, so the crystal may be unstable against one.", "The values with spin–orbit coupling rest on a further run, with no atom moved. All the others leave it out. In our tests on ThN and ThTe, the coupling raised the formation energy by 0.01 eV per atom in our DFT code, but by 0.06 and 0.03 in VASP.", "The hull is built from a list of measured and predicted phases of these elements, in the same method. Most of those were relaxed by a learned potential and then loosely by DFT, which in a few left the potential's cell as it was.", "In our tests the cohesive energies of Th to Cm missed by up to 1 eV per atom.", "The states at the Fermi level are averaged over about 0.1 eV.", "A label such as Si1 counts that element's sites, in the structure's order.", "The formation energy is relative to fcc Th, hcp Mg and diamond Si.", "Our list of phases has no other structure of this formula, so none was compared.", "Thorium has no stable isotope, so this crystal is radioactive."], "values": {"formation_energy_eV_per_atom": -0.527, "energy_above_hull_meV_per_atom": 0, "cohesive_energy_eV_per_atom": 4.77, "band_gap_eV": 0.0, "states_at_fermi_level_per_eV_per_atom": 0.6, "unenhanced_sommerfeld_coefficient_mJ_per_K2_per_mol_of_atoms": 1.42, "density_g_per_cm3": 6.28, "volume_Å3_per_atom": 20.65, "magnetic_order": "none", "formation_energy_with_spin_orbit_eV_per_atom": -0.524, "band_gap_with_spin_orbit_eV": 0.0, "states_at_fermi_level_with_spin_orbit_per_eV_per_atom": 0.59, "dimensions_of_bonding": 3, "is_polar": false, "nearest_neighbours_Å": {"Si–Si": 2.35, "Mg–Si": 2.77, "Th–Si": 3.08}, "neighbours": {"Th": "10 Si (2 at 3.08, 4 at 3.18 and 4 at 3.20 Å) and 4 Mg at 3.63 Å", "Mg": "4 Si at 2.77 Å, 4 Mg at 2.97 Å and 4 Th at 3.63 Å", "Si1": "3 Si at 2.35 Å and 6 Th (2 at 3.08 and 4 at 3.20 Å)", "Si2": "1 Si at 2.35 Å, 4 Mg at 2.77 Å and 4 Th at 3.18 Å"}, "lowest_mixture_of_other_formulas": [{"formula": "ThMg2Si2", "space_group": "P4/mmm", "share_of_atoms": 0.625, "formation_energy_eV_per_atom": -0.453, "structure_is_by_analogy": true}, {"formula": "ThSi2", "space_group": "P6/mmm", "share_of_atoms": 0.375, "formation_energy_eV_per_atom": -0.628, "structure_is_from": "the Materials Project"}], "energy_above_that_mixture_meV_per_atom": -8}, "structure": {"origin_choice": 2, "cell": {"a": 4.196, "c": 37.532}, "sites": [["Th", "8e", 0, 0.25, 0.296], ["Mg", "8e", 0, 0.25, 0.1251], ["Si", "8e", 0, 0.25, 0.7641], ["Si", "8e", 0, 0.25, 0.8268]], "relaxed_in": "r²SCAN", "before_relaxation": {"source": "a calculated one, made by putting other elements into a structure from the Materials Project or the Crystallography Open Database and relaxing it with the learned potential PET-OMat", "space_group": "I4_1/amd", "origin_choice": 2, "cell": {"a": 4.209, "c": 37.381}, "sites": [["Th", "8e", 0, 0.25, 0.2964], ["Mg", "8e", 0, 0.25, 0.125], ["Si", "8e", 0, 0.25, 0.7644], ["Si", "8e", 0, 0.25, 0.827]]}}, "notes_on_the_results": {"notes": ["The relaxed crystal is itself among the listed phases, one built by analogy with a form of CeMgSi₂.", "No lower state came from starting with parallel or opposed spins."]}, "run_times": {"relaxation_and_ground_state": ["The learned potential PET-MAD, first guess at the structure, which DFT may not use (16 atoms): 16 s on 4 vCPUs (Intel Xeon).", "Our DFT code, r²SCAN single point, 4 runs: from 2 s (16 atoms, 121 k-points, light settings) to 3 s (16 atoms, 49 k-points, spin-polarised) on one H100 GPU, summing to 12 s.", "Our DFT code, r²SCAN single point, 6 runs (16 atoms): from 7 s (144 k-points, light settings) to 29 s (288 k-points) on 4 vCPUs, summing to 96 s.", "Our DFT code, r²SCAN single point, 2 runs (16 atoms, 121 k-points, spin-polarised, light settings): 8 to 9 s each on 16 vCPUs.", "Our DFT code, r²SCAN relaxation (16 atoms, 121 k-points, 5 steps): 27 s on 4 vCPUs (Intel Xeon 6975P-C).", "Our DFT code, r²SCAN relaxation (16 atoms, 288 k-points, 4 steps): 4 s on one H100 GPU.", "Our DFT code, r²SCAN single point with band energies (16 atoms, 200 k-points, bands at 84 k-points): 3.0 min on 4 vCPUs (AMD EPYC 7R43).", "Our DFT code, r²SCAN single point with density of states (16 atoms, 81 k-points, 648-point k-mesh for the density of states): 24 s on 4 vCPUs (Intel Xeon 6975P-C).", "Our DFT code, r²SCAN+SOC single point with density of states (16 atoms, 81 k-points, 648-point k-mesh for the density of states): 68 s on 4 vCPUs (Intel Xeon 6975P-C).", "Together these used 32 vCPU-minutes and 16 s of an H100."]}}